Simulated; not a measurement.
{"formula": "YPO4", "space_group": "P2_1/c", "property": "dielectric response", "method": {"name": "r²SCAN perturbation theory, at 0 K", "program": "dft", "known_error": "In our tests against measurements, in r²SCAN, electronic permittivities of main-group and closed-shell compounds were typically 4% too high (65 crystals), and static ones under 20 were 4% off (85, mostly measured at room temperature)."}, "notes": ["The indices and the reflectance, at normal incidence, hold well below the gap and above the vibrations, and the polarisability is by Clausius and Mossotti's relation. A single permittivity is a mean over directions, and the single index and the reflectance follow from the mean electronic permittivity. The principal indices are listed lowest first, and the birefringence is their spread.", "Tensors have x along a and y in the plane of a and b, and a Born tensor is that of the atom at its site's listed position, with a row for each direction of the field. An element's sites are numbered in the structure's order.", "The listed frequencies are harmonic, at Γ and transverse, with each degenerate set given once. Stability away from Γ wasn't calculated.", "The remaining notes are on the crystal's structure and ground state.", "The gap in r²SCAN is typically 20 to 30% too narrow, by our tests."], "values": {"static_permittivity": 11.7, "electronic_permittivity": 3.28, "ionic_permittivity": 8.39, "refractive_index": 1.81, "principal_refractive_indices": [1.789, 1.791, 1.848], "birefringence": 0.059, "reflectance_below_the_gap": 0.083, "electronic_polarisability_Å3_per_formula_unit": 7.01, "static_permittivity_tensor": [[13.8, 0, -0.8], [0, 10.4, 0], [-0.8, 0, 10.8]], "electronic_permittivity_tensor": [[3.42, 0, -0.01], [0, 3.2, 0], [-0.01, 0, 3.21]], "born_charges_e": [{"site": "Y", "mean": 3.96, "tensor": [[4.01, 0.16, -0.05], [0.02, 3.94, -0.07], [-0.07, -0.13, 3.95]]}, {"site": "P", "mean": 3.57, "tensor": [[4.05, -0.01, -0.01], [-0.01, 3.41, 0.06], [0.03, 0.02, 3.26]]}, {"site": "O1", "mean": -1.91, "tensor": [[-1.69, -0.43, -0.16], [-0.46, -2.26, -0.14], [-0.13, -0.08, -1.78]]}, {"site": "O2", "mean": -1.89, "tensor": [[-2.21, 0.41, 0.12], [0.44, -2.32, -0.18], [0.1, -0.26, -1.14]]}, {"site": "O3", "mean": -1.89, "tensor": [[-2.12, 0.23, 0.34], [0.23, -1.51, -0.52], [0.38, -0.42, -2.05]]}, {"site": "O4", "mean": -1.84, "tensor": [[-2.02, 0.04, -0.23], [0.06, -1.27, 0.48], [-0.3, 0.44, -2.24]]}], "infrared_active_frequencies_cm-1": [114, 118, 143, 182, 186, 200, 204, 228, 235, 238, 251, 267, 287, 310, 323, 390, 413, 487, 503, 531, 555, 563, 580, 620, 644, 966, 968, 998, 1010, 1030, 1038, 1092, 1108], "permittivity_that_each_adds": [0.22, 1.18, 0.22, 0.08, 0.6, 0.37, 1.41, 1.76, 1.11, 0.0, 0.0, 0.24, 0.04, 0.0, 0.06, 0.01, 0.0, 0.02, 0.0, 0.11, 0.16, 0.0, 0.0, 0.17, 0.0, 0.04, 0.01, 0.2, 0.03, 0.2, 0.0, 0.16, 0.0], "other_optical_frequencies_cm-1": [102, 110, 139, 152, 160, 172, 182, 189, 194, 195, 202, 243, 244, 256, 270, 286, 303, 318, 403, 429, 472, 515, 532, 565, 572, 597, 632, 634, 974, 985, 1009, 1032, 1049, 1077, 1085, 1102], "highest_polar_longitudinal_frequency_cm-1": 1188}, "measured": ["Measured on YPO4 (I41/amd): highest zone-centre phonon 1058 cm⁻¹ (Raman).", "Measured on YPO4 (I41/amd): refractive index 1.72.", "Measured on YPO4 (xenotime): refractive index 1.72 (at 589 nm, mineral).", "Measured on YPO4 (xenotime, I41/amd): size of the birefringence 0.095 (at 589 nm).", "Measured on YPO4 (xenotime, I41/amd): size of the birefringence 0.096.", "Measured on YPO4 (xenotime, I41/amd): static permittivity 8.1 (natural mineral)."], "structure": {"cell": {"a": 6.292, "b": 6.777, "c": 7.912, "beta": 126.18}, "sites": [["Y", "4e", 0.1887, 0.1522, 0.2816], ["P", "4e", 0.311, 0.6603, 0.1981], ["O", "4e", 0.1208, 0.6616, 0.6144], ["O", "4e", 0.1807, -0.0014, 0.7475], ["O", "4e", 0.3447, 0.5993, 0.028], ["O", "4e", 0.4054, 0.2085, 0.1178]], "relaxed_in": "r²SCAN", "starting_structure": "a calculated one from the Materials Cloud three-dimensional crystals database, as copied in the data set Massive Atomic Diversity"}, "ground_state": {"method": "r²SCAN", "program": "dft", "energy_above_hull_meV_per_atom": 38, "magnetic_order": "none"}, "notes_on_the_results": {"notes": ["Of the 8.39 that the ions add to the mean permittivity, 1.76 comes from the vibration at 228 cm⁻¹ (kinetic energy 47% Y, 43% O and 10% P), 1.41 from that at 204 cm⁻¹ (52% O and 39% Y) and 1.18 from that at 118 cm⁻¹ (50% Y, 39% O and 11% P). The lowest vibration that adds 0.1 or more is at 114 cm⁻¹ (74% Y and 21% O), and adds 0.22. The polar vibrations' mean frequency, weighted by what each adds and taken over inverse squares, is 189 cm⁻¹.", "The lowest optical vibration's kinetic energy is 53% Y and 43% O, and the highest one's 59% O and 41% P.", "The structure's symmetry forbids piezoelectricity.", "The remaining notes are on the crystal's structure and ground state.", "The crystal lies 38 meV per atom above another structure of this formula, a measured one (COD 1530427) in space group I4_1/amd."]}, "run_times": {"this_property": ["r²SCAN DFPT Γ-point phonons, permittivity and Born charges with their ground state (24 atoms, 36 k-points, further k-points of its own for the field's response): 41 s on 16 vCPUs (AMD EPYC)."]}}